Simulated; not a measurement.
{"formula": "WS2", "space_group": "P6_3/mmc", "property": "point defect", "of": {"defect": "interstitial C"}, "method": {"name": "HSE06 supercell at one k-point, with the atoms relaxed from where r²SCAN+rVV10 left them after a search in PBEsol, and corrected for its size, with r²SCAN+rVV10's changes of energy in a larger supercell of 114 atoms", "program": "VASP 6.6.1, with our DFT code for the band gap and the permittivities, and pydefect 0.10.1 for the correction", "known_error": "This sort of defect wasn't checked systematically, but donors' levels deeper than 0.1 eV were 0.3 eV from measured ones on average, and anion vacancies' 0.5 eV; those tests had no larger supercell and no relaxation in the hybrid. This method failed a later check on impurities of many sorts, though it would have passed without the cases in Ge. It missed 11 of 52 measured levels, and we allowed at most a fifth. With each missed one put at a band edge, it was off by 17% of the gap on average, and a guess of mid-gap by 24%. That leaves out 54 more, which it hadn't settled or hadn't been run for. Of the 33 in hosts other than Ge it missed 2, and was off by 9%, against that guess's 24%."}, "notes": ["Charges from +4 to −2 were calculated, in a supercell of 54 atoms whose images lie 9.5 Å apart. There, at one mean-value k-point, away from Γ, VASP relaxed 32 defect structures with PBEsol, and then, with r²SCAN+rVV10, the best at each charge that the defect held. A relaxation stops, often at its first step in the second functional, once it is predicted to gain under 4 meV more in the first or 8 meV in the second, and that gain is counted. One that runs out of steps may have up to 50 meV left. The size correction (after Kumagai and Oba) uses a static permittivity of 5.4 to 13.3 by axis.", "Each charge's spin was chosen at a k-point that splits degenerate levels, and in PBEsol unless another came close there, so a higher one may be the true one. Only its likeliest places were calculated, so a lower one may have been missed. Only the nearest neighbours are listed, so longer bonds may be left out.", "The remaining notes are on the crystal's structure and ground state.", "The gap in r²SCAN+rVV10 is typically 20 to 30% too narrow, by our tests."], "caution": "Some of these results are doubtful; see the notes after them.", "structure": {"cell": {"a": 3.17, "c": 12.492}, "sites": [["W", "2c", "1/3", "2/3", 0.25], ["S", "4f", "1/3", "2/3", 0.6249]], "relaxed_in": "r²SCAN+rVV10", "starting_structure": "a measured one from the Crystallography Open Database"}, "values": {"host_band_gap_eV": 1.59, "stable_charges": [0, -1, -2], "transition_levels": [{"charges": "0/-1", "above_valence_band_eV": 0.78, "below_conduction_band_eV": 0.81}, {"charges": "-1/-2", "above_valence_band_eV": 1.35, "below_conduction_band_eV": 0.24}], "capture_of_a_carrier": {"charge_before": 0, "captures": "electron", "zero_phonon_line_eV": 0.81, "relaxation_energy_eV": 0.49, "mean_phonon_energy_meV": 28, "huang_rhys_factor": 17.4, "classical_barrier_to_nonradiative_capture_eV": 0.05, "emission_peak_if_radiative_eV": null, "emission_width_at_300_K_eV": null}}, "ground_state": {"method": "r²SCAN+rVV10", "program": "our DFT code", "energy_above_hull_meV_per_atom": 0, "magnetic_order": "none"}, "notes_on_the_results": {"notes": ["VASP then relaxed the perfect cell and five of the defect's structures in HSE06, on the same lattice but without dispersion forces. The perfect cell's atoms moved by up to 0.02 Å, which gained 0.14 eV, and the defect's structures were given the same moves beforehand. The valence-band top is the perfect cell's highest level, moved by r²SCAN's step from its k-point to the true top. The gap of 1.59 eV is HSE06's by our DFT code on r²SCAN's structure, plus the 0.01 eV by which relaxing widened it at the cell's k-point. These values leave out spin–orbit coupling, which narrows the ground state's gap by 0.05 eV.", "With r²SCAN+rVV10, VASP also relaxed the states that are stable or nearly so in a larger supercell, of 114 atoms whose images lie 13.8 Å apart, and corrected them likewise. That changed their energies by −0.01 eV at 0, −0.06 eV at −1 and +0.02 eV at −2. HSE06 wasn't run in that cell, and its energies at those charges are given the same changes.", "As the Fermi level rises through the gap, the defect's charge goes from 0 to −1, then −2. (0/−1) lies 0.78 eV above the valence-band top and 0.81 eV below the conduction-band bottom. (−1/−2) lies 1.35 eV above the valence-band top and 0.24 eV below the conduction-band bottom. No positive state was found to be stable in the gap (though the crossing (+1/0) lies only 0.28 eV inside the valence band).", "Counting from the valence-band top, the study from r²SCAN+rVV10's energies, in HSE06's gap of 1.58 eV on r²SCAN's structure, has (0/−1) at 0.63 eV; (−1/−2) at 1.19 eV.", "At a charge of 0, it has 1 S at 1.64 Å, and one S atom has moved 1.0 Å away from it. At a charge of −1, with one unpaired electron and 73% of the atoms' spin on one S and one W, it has 1 S at 1.65 Å, and one S atom has moved 1.0 Å away from it. At a charge of −2, it has 1 S at 1.68 Å, and one S atom has moved 1.0 Å away from it.", "The defect's own relaxation in HSE06 gained 0.02 eV at +2, 0.02 eV at +1, 0.00 eV at 0, 0.02 eV at −1 and 0.01 eV at −2.", "At a charge of 0 the defect can capture an electron from the conduction-band bottom, which frees 0.81 eV. The atoms then move, by 6.6 amu^½ Å in mass-weighted distance, and give 0.49 eV to phonons, so the emission peaks at 0.32 eV. By the forces that set off that motion, the phonons' mean energy is 28 meV, and so the Huang–Rhys factor is 17. That makes the band 0.28 eV wide at half its height in the cold, and 0.39 eV at 300 K. The two states' parabolas cross 0.05 eV up, which is the classical barrier to capture without light. Any error in HSE06's gap passes into these energies. Stiff modes rule the phonons' mean energy, so the Huang–Rhys factor is a lower bound. By these energies so much of what the capture frees goes to phonons that it would hardly give light, so its peak and width are only for information. In our one test, HSE06 put the emission of C in GaN 0.6 eV too low.", "At a charge of 0 at least one starting structure didn't settle, or rearranged the whole cell, and is left out. That near the conduction-band bottom, and at so high a charge, (−1/−2) may not lie in the gap at all, given the error of the correction for the cell's size.", "In r²SCAN another spin lay about as low at a charge of 0. The hybrid wasn't run with that spin, so such a charge may be more stable than it seems here.", "The functionals r²SCAN+rVV10, HSE06 and DD-RSH-CAM agree that this defect can turn negative (an acceptor level), and that it is stable at a charge of 0, −1 and −2. A level counts here however deep it is, and needn't dope the crystal. Of the levels that can be compared, (−1/−2) differs most: r²SCAN+rVV10, HSE06 and DD-RSH-CAM put it 75%, 85% and 84% of the way up their gaps, and differ by 10% of the gap. These results aren't independent: each hybrid starts from r²SCAN+rVV10's structures and spins and tries no other charge, and r²SCAN+rVV10 takes HSE06's band edges.", "Across a series of dopants between the atoms in this crystal, r²SCAN+rVV10, HSE06 and DD-RSH-CAM only partly agree on the trend of the levels that all three give as values. Among 6 dopants, 10 pairs of those levels have the same charges and lie at least 5% of the gap apart in some functional, and all three put 7 of these pairs in the same order. That leaves out any level that one of them doesn't settle, on which they may agree less. On whether a dopant can turn positive, negative, both or neither anywhere in the gap, they agree for 10 of the 11 whose stable charges all three give."]}, "run_times": {"this_property": ["Our DFT code, r²SCAN single point, 2 runs (6 atoms): 5 s (98 k-points) and 5 s (432 k-points) on 4 vCPUs (AMD EPYC).", "Our DFT code, r²SCAN single point with band energies, 4 runs (6 atoms): from 4 s (98 k-points, bands at 7 k-points) to 5 s (98 k-points, bands at 21 k-points) on 4 vCPUs (AMD EPYC), summing to 18 s.", "Our DFT code, HSE06 single point with band energies (6 atoms, 243 k-points, bands at 4 k-points): 33 s on 16 vCPUs (AMD EPYC).", "Our DFT code, r²SCAN DFPT Γ-point phonons, permittivity and Born charges with their ground state (6 atoms, 243 k-points, further k-points of its own for the field's response): 18 s on 16 vCPUs (AMD EPYC).", "pydefect, finite-size charge corrections, 36 runs: 1 to 4 s each on 4 vCPUs, summing to 93 s.", "Its runs, timed or not, include those on the perfect crystal, and the semilocal search for the defect's structures."]}}